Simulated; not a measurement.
{"material": "amorphous Hf₅₂Y₄₈ oxide", "family": "amorphous high-κ oxides", "design": {"base": "Y", "second": "Hf", "second_percent": 52, "third": null, "third_percent": 0, "fourth": null, "fourth_percent": 0, "nitrogen": 0}, "nominal_atomic_percent": {"Hf": 18.84, "O": 63.77, "Y": 17.39}, "method": "One cell of this glass, which learned potentials quenched from the melt and DFT then relaxed. One cell's values scatter about the glass's. Springs kept the hot anions from pairing. So fast a quench leaves more disorder than a real glass has, and the composition may really crystallise or unmix. VASP then calculated the cells in r²SCAN+rVV10 at one k-point, without spin. A cell counts as relaxed if no force is over 0.15 eV/Å. A learned potential proposes how the ions follow a strain or a field, and directions in which it slides are pinned. That can leave one cell's modulus a fifth too high. The moduli are Voigt's averages, an upper bound. Neighbours are counted within 1.32 times the cation's usual distance to its three nearest anions, and their means are over the cations. The mean bond length averages each kind of bond's median. The formation energy is from the elements' crystals and molecules, whose runs had their own cutoff and k-meshes, with no correction. The electrons' responses are plain r²SCAN's. The spectrum is of independent electrons on a finer mesh, with the empty bands raised by HSE06's shift. Tauc's line is fitted where α is 30,000 to 200,000 per cm, and no gap is given where it ends well below the cells' lowest transitions. The index is at 633 nm, from ε∞ in a finite field, with that spectrum's dispersion.", "check_against_measurements": {"summary": "Against measurements on dense films and bulk glasses of oxides and oxynitrides, this method's mean error, and its root-mean-square error in a change, were: density 1% low and 5% (45 cases); Young's modulus 18% low and 21% (29 cases); index 1% high and 3% (34 cases); dielectric constant κ 3% low and 37% (76 cases); Tauc gap 13% low and 23% (31 cases, and 1 with no value). Over amorphous materials of all sorts, they were 1% high and 2% for 50 bond lengths, and 1% high and 13% for 53 coordination numbers. No formation energy or thermal conductivity was compared.", "properties": {"density": {"bar": "met", "least_change_taken_as_resolved": "12%"}, "Young's modulus": {"bar": "missed, with an error in a change of 21% (23% among films), against a bar of 11% and 64% for predicting no change", "least_change_taken_as_resolved": "26%"}, "refractive index": {"bar": "missed, with an error in a change of 4.1% among films, against a bar of 3.5% and 19% for predicting no change", "least_change_taken_as_resolved": "7%"}, "dielectric constant κ": {"bar": "missed, with an error in a change of 37% (45% among films), against a bar of 15% and 90% for predicting no change", "least_change_taken_as_resolved": "57%"}, "Tauc gap": {"bar": "missed, with an error in a change of 23%, against a bar of 9% and 39% for predicting no change", "least_change_taken_as_resolved": "26%"}, "mean bond length": {"bar": "missed, with an error in a change of 2.7% among films, against a bar of 2% and 22% for predicting no change", "least_change_taken_as_resolved": "4%"}, "mean coordination number": {"bar": "missed, with an error in a change of 13% (15% among films), against a bar of 10% and 69% for predicting no change", "least_change_taken_as_resolved": "17%"}}}, "atoms_in_the_cell": {"Hf": 19, "O": 65, "Y": 18}, "density_g_per_cm3": 7.493, "youngs_modulus_gpa": 139.555, "mean_coordination": 6.514, "mean_bond_length_angstrom": 2.213, "formation_energy_ev_per_atom": -3.82, "static_dielectric_constant": 19.388, "refractive_index": 2.043, "tauc_gap_ev": 5.604, "bulk_modulus_gpa": 127.306, "shear_modulus_gpa": 52.97, "electronic_dielectric_constant": 4.057, "hse06_gap_between_levels_at_gamma_ev": 5.587, "failures": [], "structure_from_the_learned_potential": {"cubic_cell_side_angstrom": 11.037, "positions_angstrom": {"Hf": [[4.193, 10.364, 9.139], [8.81, 5.842, 1.237], [1.288, 1.022, 0.399], [10.599, 4.545, 3.574], [1.025, 1.099, 8.129], [3.854, 5.98, 0.436], [10.605, 8.53, 6.543], [7.709, 6.366, 5.984], [6.479, 0.627, 3.769], [9.468, 1.933, 2.018], [5.807, 9.241, 5.734], [3.422, 1.486, 5.772], [3.958, 2.731, 10.312], [2.54, 9.633, 6.456], [6.5, 7.979, 0.271], [0.987, 4.217, 10.767], [7.791, 3.516, 4.575], [5.819, 6.374, 3.111], [6.372, 1.59, 7.681]], "O": [[0.162, 0.1, 9.935], [10.195, 6.272, 2.695], [2.785, 4.867, 9.933], [10.341, 1.989, 7.608], [1.281, 8.405, 5.469], [4.906, 7.619, 1.725], [1.373, 5.055, 4.17], [5.007, 2.072, 0.81], [4.945, 5.734, 7.752], [7.155, 3.075, 8.626], [7.199, 1.89, 5.772], [2.667, 10.63, 10.491], [10.636, 5.687, 0.184], [5.104, 1.164, 9.435], [4.64, 2.479, 7.072], [5.177, 4.288, 10.479], [2.435, 2.786, 0.74], [2.205, 11.034, 5.063], [7.518, 5.52, 3.886], [3.669, 2.937, 4.509], [8.022, 0.391, 7.942], [10.159, 10.038, 5.16], [2.426, 5.468, 6.619], [9.528, 8.693, 8.174], [6.578, 2.602, 3.203], [4.55, 4.869, 2.037], [1.723, 2.393, 6.622], [0.361, 2.97, 2.694], [8.076, 0.13, 2.316], [4.455, 5.914, 4.444], [7.744, 7.265, 9.9], [10.494, 8.938, 2.492], [3.025, 0.29, 7.607], [5.636, 10.197, 7.65], [7.631, 9.795, 10.699], [1.98, 2.159, 9.531], [8.069, 1.981, 0.424], [9.353, 7.412, 5.391], [0.673, 7.315, 8.048], [5.113, 6.898, 10.167], [3.129, 8.791, 8.31], [1.962, 5.346, 1.34], [5.169, 9.594, 10.759], [10.741, 0.43, 1.645], [6.818, 7.932, 6.922], [10.774, 2.62, 0.137], [11.022, 4.436, 8.933], [0.732, 10.142, 7.464], [6.745, 4.529, 6.004], [8.315, 4.652, 10.603], [7.466, 10.302, 4.956], [2.534, 7.656, 11.018], [2.217, 0.101, 1.971], [8.509, 5.786, 7.687], [9.705, 4.3, 5.343], [6.762, 5.897, 1.245], [8.14, 7.948, 1.619], [8.851, 3.999, 2.283], [3.959, 8.488, 5.597], [4.998, 0.168, 5.173], [5.41, 10.693, 2.395], [10.678, 8.258, 10.796], [2.209, 8.36, 2.85], [9.172, 1.951, 4.064], [6.564, 7.894, 4.311]], "Y": [[9.892, 6.576, 9.215], [6.502, 3.652, 1.146], [7.583, 9.323, 8.552], [6.435, 0.394, 0.563], [3.601, 9.516, 1.445], [9.141, 0.764, 6.031], [0.569, 4.207, 6.8], [3.099, 6.526, 8.417], [9.146, 2.836, 9.565], [9.527, 9.806, 0.726], [1.126, 9.094, 9.509], [4.503, 4.481, 6.109], [0.771, 7.29, 1.441], [2.653, 3.692, 2.764], [0.906, 10.2, 3.464], [2.55, 6.89, 4.599], [8.68, 8.78, 3.732], [6.627, 5.39, 9.078]]}}, "structure_relaxed_by_dft": {"cubic_cell_side_angstrom": 11.016, "positions_angstrom": {"Hf": [[4.175, 10.348, 9.128], [8.797, 5.822, 1.262], [1.284, 1.035, 0.403], [10.592, 4.507, 3.562], [1.018, 1.098, 8.116], [3.836, 5.979, 0.443], [10.582, 8.514, 6.533], [7.703, 6.348, 5.959], [6.47, 0.627, 3.787], [9.446, 1.913, 2.012], [5.8, 9.214, 5.737], [3.411, 1.493, 5.771], [3.945, 2.727, 10.269], [2.537, 9.619, 6.435], [6.481, 7.956, 0.267], [0.98, 4.21, 10.751], [7.784, 3.506, 4.549], [5.805, 6.359, 3.093], [6.352, 1.58, 7.664]], "O": [[0.159, 0.12, 9.896], [10.194, 6.244, 2.704], [2.773, 4.874, 9.909], [10.323, 2.009, 7.594], [1.275, 8.39, 5.455], [4.885, 7.599, 1.715], [1.374, 4.998, 4.201], [4.978, 2.071, 0.805], [4.962, 5.761, 7.709], [7.135, 3.077, 8.596], [7.174, 1.878, 5.74], [2.648, 10.629, 10.469], [10.609, 5.676, 0.197], [5.104, 1.161, 9.418], [4.613, 2.489, 7.086], [5.162, 4.28, 10.439], [2.429, 2.789, 0.729], [2.213, 0.001, 5.042], [7.507, 5.502, 3.841], [3.71, 2.919, 4.486], [8.009, 0.406, 7.941], [10.135, 10.022, 5.145], [2.433, 5.46, 6.608], [9.539, 8.705, 8.188], [6.605, 2.572, 3.155], [4.556, 4.85, 2.02], [1.706, 2.387, 6.586], [0.378, 2.934, 2.673], [8.064, 0.116, 2.337], [4.429, 5.886, 4.412], [7.73, 7.255, 9.872], [10.478, 8.914, 2.485], [3.017, 0.299, 7.599], [5.624, 10.172, 7.649], [7.597, 9.774, 10.691], [1.976, 2.179, 9.502], [8.055, 1.952, 0.416], [9.34, 7.399, 5.373], [0.663, 7.29, 8.014], [5.091, 6.889, 10.14], [3.107, 8.786, 8.3], [1.966, 5.34, 1.353], [5.143, 9.573, 10.746], [10.715, 0.416, 1.629], [6.846, 7.926, 6.915], [10.746, 2.618, 0.141], [10.992, 4.429, 8.93], [0.724, 10.137, 7.426], [6.725, 4.518, 5.961], [8.289, 4.635, 10.599], [7.451, 10.276, 4.972], [2.518, 7.658, 10.993], [2.208, 0.117, 1.972], [8.492, 5.764, 7.666], [9.666, 4.303, 5.329], [6.745, 5.895, 1.227], [8.118, 7.93, 1.623], [8.846, 3.973, 2.284], [3.954, 8.446, 5.614], [4.987, 0.161, 5.201], [5.393, 10.659, 2.417], [10.652, 8.24, 10.782], [2.208, 8.345, 2.849], [9.183, 1.944, 4.067], [6.543, 7.864, 4.315]], "Y": [[9.865, 6.553, 9.202], [6.499, 3.647, 1.113], [7.579, 9.307, 8.546], [6.406, 0.394, 0.581], [3.581, 9.498, 1.441], [9.14, 0.772, 6.029], [0.56, 4.213, 6.783], [3.114, 6.532, 8.4], [9.124, 2.826, 9.534], [9.496, 9.784, 0.726], [1.102, 9.076, 9.483], [4.494, 4.479, 6.093], [0.765, 7.285, 1.447], [2.674, 3.671, 2.758], [0.899, 10.182, 3.467], [2.534, 6.862, 4.594], [8.657, 8.781, 3.722], [6.613, 5.379, 9.055]]}}, "run_times": ["melt and quench on the learned potential PET-MAD-S 1.6 (with VASP's single points, to correct its pressure), 6 runs (97 to 102 atoms): 5,295 to 11,598 s each on 4 vCPUs (AMD EPYC).", "r²SCAN+rVV10 relaxation in VASP, 6 runs (97 to 102 atoms): 322 to 603 s each on 16 vCPUs (AMD EPYC, Intel Xeon).", "r²SCAN response to a field in VASP, 4 runs (97 to 102 atoms): 1,390 to 2,617 s each on 16 vCPUs (AMD EPYC).", "r²SCAN+rVV10 force constants in VASP, 4 runs (97 to 102 atoms): 627 to 921 s each on 16 vCPUs (AMD EPYC).", "r²SCAN+rVV10 elastic constants in VASP, 6 runs (97 to 102 atoms): 1,072 to 1,999 s each on 16 vCPUs (AMD EPYC, Intel Xeon).", "HSE06 levels in VASP, 4 runs (97 to 102 atoms): 266 to 376 s each on 16 vCPUs (AMD EPYC, Intel Xeon).", "r²SCAN optical spectrum in VASP, 4 runs (97 to 102 atoms): 700 to 876 s each on 16 vCPUs (AMD EPYC, Intel Xeon)."]}